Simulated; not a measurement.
{"formula": "K3Y3PuSe8", "space_group": "R-3m", "property": "relaxed structure and formation energy", "method": {"name": "r²SCAN+rVV10", "program": "dft", "known_error": "On compounds of Pa to Cm in our tests, with or without rVV10, it missed over 50 measured formation enthalpies by 0.07 to 0.08 eV per atom and 147 volumes by 2.2% on average."}, "notes": ["A learned potential took the relaxation's first steps, and DFT finished it. No distortion of lower symmetry was looked for, except any that an order of spins or orbitals brings, so the crystal may be unstable against one.", "The values with spin–orbit coupling rest on a further run, with no atom moved and the spins started along c. All the others leave it out. With Pa to Cm we haven't tested the coupling's effect on the formation energy against measurement, and it can differ much between functionals and between programs.", "The hull is built from a list of measured and predicted phases of these elements, in the same method. Most of those were relaxed by a learned potential and then loosely by DFT, which in a few left the potential's cell as it was.", "In our tests the cohesive energies of 22 transition metals missed by 0.4 eV per atom on average, and a compound carries its elements' errors in proportion.", "In our tests the cohesive energies of Th to Cm missed by up to 1 eV per atom.", "The density takes Pu's mass number as 244.", "A label such as Se1 counts that element's sites, in the structure's order.", "The formation energy is relative to bcc K, hcp Y (ferromagnetic in r²SCAN+rVV10, unlike the real metal; the moments lower that metal by about 40 meV per Y atom), distorted δ-Pu (not its usual form, antiferromagnetic in r²SCAN+rVV10, unlike the real metal) and trigonal Se.", "Our list of phases has no other structure of this formula, so none was compared.", "A partly filled 5f shell has several states in r²SCAN, and a calculation can end in one that is up to 0.1 eV per atom above the lowest, with another gap and another ranking of the magnetic orders.", "The moments on plutonium are the spins alone, without the orbital moment, which opposes the spin and is usually as large or larger. The real moments on plutonium, and their order, may be quite different, or they may vanish. With five 5f electrons plutonium's real moment is about 1 μB at most, and with six it is zero, so a larger spin here doesn't mean a larger real moment.", "Plutonium has no stable isotope, so this crystal is radioactive.", "r²SCAN+rVV10 can choose the wrong magnetic order, or give one to a crystal that really has none."], "caution": "Some of these results are doubtful; see the notes after them.", "values": {"formation_energy_eV_per_atom": -1.939, "energy_above_hull_meV_per_atom": 40, "cohesive_energy_eV_per_atom": 4.68, "band_gap_eV": 0.48, "gap_is_direct": false, "least_direct_gap_eV": 0.67, "density_g_per_cm3": 4.58, "volume_Å3_per_atom": 30.44, "magnetic_order": "antiferromagnetic", "kind_of_order_is_decided_in_this_method": false, "net_moment_μB_per_formula_unit": 0.0, "formation_energy_with_spin_orbit_eV_per_atom": -1.949, "band_gap_with_spin_orbit_eV": 0.72, "dimensions_of_bonding": 3, "is_polar": false, "nearest_neighbours_Å": {"Pu–Se": 2.84, "Y–Se": 2.86, "K–Se": 3.27}, "neighbours": {"K": "6 Se (2 at 3.27 and 4 at 3.30 Å) [KSe₆ octahedron, angles 78 to 102°]", "Y": "6 Se (4 at 2.86 and 2 at 2.88 Å) [YSe₆ octahedron, angles 86 to 94°]", "Pu": "6 Se at 2.84 Å [PuSe₆ octahedron, angles 86 to 94°]", "Se1": "3 Y at 2.88 Å and 3 K at 3.27 Å", "Se2": "1 Pu at 2.84 Å, 2 Y at 2.86 Å and 2 K at 3.30 Å"}, "lowest_mixture_of_other_formulas": [{"formula": "KYSe2", "space_group": "R-3m", "share_of_atoms": 0.8, "formation_energy_eV_per_atom": -2.06, "structure_is_by_analogy": true}, {"formula": "PuSe2", "space_group": "P2_1/c", "share_of_atoms": 0.2, "formation_energy_eV_per_atom": -1.658, "structure_is_by_analogy": true}], "energy_above_that_mixture_meV_per_atom": 40}, "structure": {"cell": {"a": 8.334, "c": 22.768}, "sites": [["K", "9d", 0.5, 0, 0.5], ["Y", "9e", 0.5, 0, 0], ["Pu", "3a", 0, 0, 0], ["Se", "6c", 0, 0, 0.264], ["Se", "18h", 0.1657, 0.8343, 0.0673]], "relaxed_in": "r²SCAN+rVV10", "before_relaxation": {"source": "a calculated one from the Alexandria database", "space_group": "R-3m", "cell": {"a": 8.368, "c": 23.402}, "sites": [["K", "9d", 0.5, 0, 0.5], ["Y", "9e", 0.5, 0, 0], ["Pu", "3a", 0, 0, 0], ["Se", "6c", 0, 0, 0.265], ["Se", "18h", 0.1647, 0.8353, 0.0667]]}}, "notes_on_the_results": {"notes": ["Through its 6 Se, Y shares edges with 4 Y and 2 Pu. Through its 6 Se, Pu shares edges with 6 Y. That count leaves out K.", "The magnetic order is undecided, since the lowest states are too close to rank with confidence.", "Its gap is called direct or indirect in the zone of the magnetic cell, which is twice as large as the crystal's primitive cell and folds its bands. r²SCAN puts the filled 5f levels of plutonium too high and the empty ones too low, so the real gap may be much wider than r²SCAN's.", "Its band edges weren't searched for again with spin–orbit coupling, so its gap with that may be too wide."]}, "run_times": {"relaxation_and_ground_state": ["The learned potential PET-OMat, first guess at the structure, which DFT may not use (15 atoms): 17 s on 4 vCPUs (Intel Xeon).", "r²SCAN+rVV10 single point, 3 runs (15 atoms, spin-polarised): from 1.9 min (3×3×3 k-mesh, light settings) to 4.3 min (25 k-points) on 4 vCPUs (Intel Xeon), summing to 8.6 min.", "r²SCAN+rVV10 single point, 7 runs (spin-polarised): from 27 s (30 atoms, 16 k-points, light settings) to 4.2 min (30 atoms, 49 k-points) on 16 vCPUs, summing to 12 min.", "r²SCAN+rVV10 relaxation (15 atoms, 50 k-points, spin-polarised, 5 steps): 2.3 min on 16 vCPUs (AMD EPYC).", "r²SCAN+rVV10 single point with band energies, 4 runs (30 atoms, spin-polarised): from 1.7 min (49 k-points, bands at 40 k-points) to 5.6 min (49 k-points, bands at 28 k-points) on 16 vCPUs, summing to 13 min.", "r²SCAN+rVV10+SOC single point with band energies (30 atoms, 16 k-points, bands at 9 k-points): 13 min on 16 vCPUs (Intel Xeon).", "Together these used 11 vCPU-hours."]}}